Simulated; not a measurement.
{"formula": "K3Er2SbTe6", "space_group": "C2/m", "property": "relaxed structure and formation energy", "method": {"name": "r²SCAN+rVV10", "program": "our DFT code"}, "notes": ["A learned potential took the relaxation's first steps, and DFT finished it. No distortion of lower symmetry was looked for, except any that an order of spins or orbitals brings, so the crystal may be unstable against one.", "The values with spin–orbit coupling rest on a further run, with no atom moved. All the others leave it out. In our tests on six compounds, our DFT code and VASP differed by 0.01 eV per atom on average in the coupling's effect on the formation energy.", "The hull is built from a list of measured and predicted phases of these elements, in the same method. Most of those were relaxed by a learned potential and then loosely by DFT, which in a few left the potential's cell as it was.", "A label such as K1 counts that element's sites, in the structure's order.", "The formation energy is relative to bcc K, hcp Er (taken without spin, though weak 5d moments would lower that metal by about 20 meV per atom in r²SCAN with 4f frozen), rhombohedral Sb and trigonal Te.", "Our list of phases has no other structure of this formula, so none was compared.", "Er is calculated as trivalent, with its 4f electrons held in the core, so their moment and levels are left out. Its PAW file is pslibrary's, regenerated with an added f projector that was set by agreement with VASP.", "Holding 4f in the core leaves false steps in formation energy from one lanthanide to the next. The energy above the hull mostly cancels these steps. A frozen 4f shell overstates the lanthanides' contraction. In our r²SCAN tests against measured cells, insulators' volumes were typically 2% too large with Pr or Nd and 1 to 2% too small with Dy to Tm, against 0.5% too large with Y, La or Lu.", "The gap in r²SCAN+rVV10 is usually too narrow, but the 4f levels that are left out, above all Pr's and Tb's, can really lie inside a wide gap, and make the real one narrower still.", "With spin–orbit coupling a gap in r²SCAN+rVV10 is usually too narrow, so it needn't be nearer the real one than the gap without.", "Its values with spin–orbit coupling are our DFT code's without it, plus the changes that VASP finds in r²SCAN, since our DFT code can't add it with our PAW files that hold 4f electrons in the core."], "structure": {"cell": {"a": 7.702, "b": 13.338, "c": 8.479, "beta": 107.63}, "sites": [["K", "2a", 0, 0, 0], ["K", "4g", 0, 0.3344, 0], ["Er", "4h", 0, 0.1668, 0.5], ["Sb", "2d", 0, 0.5, 0.5], ["Te", "4i", 0.2349, 0, 0.7082], ["Te", "8j", 0.2368, 0.3328, 0.7086]], "relaxed_in": "r²SCAN+rVV10", "before_relaxation": {"source": "a calculated one from the Alexandria database", "space_group": "C2/m", "cell": {"a": 7.787, "b": 13.488, "c": 8.621, "beta": 107.53}, "sites": [["K", "2a", 0, 0, 0], ["K", "4g", 0, 0.3345, 0], ["Er", "4h", 0, 0.1668, 0.5], ["Sb", "2d", 0, 0.5, 0.5], ["Te", "4i", 0.234, 0, 0.7052], ["Te", "8j", 0.2357, 0.3328, 0.7055]]}}, "values": {"formation_energy_eV_per_atom": -1.294, "energy_above_hull_meV_per_atom": 2, "band_gap_eV": 2.16, "gap_is_direct": false, "least_direct_gap_eV": 2.27, "density_g_per_cm3": 5.36, "volume_Å3_per_atom": 34.59, "magnetic_order_without_4f_moments": "none", "formation_energy_with_spin_orbit_eV_per_atom": -1.28, "band_gap_with_spin_orbit_eV": 1.99, "least_direct_gap_with_spin_orbit_eV": 2.05, "dimensions_of_bonding": 3, "is_polar": false, "nearest_neighbours_Å": {"Er–Te": 3.07, "Sb–Te": 3.08, "K–Te": 3.48}, "neighbours": {"K1": "6 Te (2 at 3.48 and 4 at 3.49 Å) [KTe₆ octahedron, angles 79 to 101°]", "K2": "6 Te (2 at 3.48 and 4 at 3.49 Å) [KTe₆ octahedron, angles 79 to 101°]", "Er": "6 Te at 3.07 Å [ErTe₆ octahedron]", "Sb": "6 Te at 3.08 Å [SbTe₆ octahedron]", "Te1": "2 Er at 3.07 Å, 1 Sb at 3.08 Å and 3 K at 3.48 Å", "Te2": "2 Er at 3.07 Å, 1 Sb at 3.08 Å and 3 K at 3.49 Å"}, "lowest_mixture_of_other_formulas": [{"formula": "KErTe2", "space_group": "R-3m", "share_of_atoms": 0.667, "formation_energy_eV_per_atom": -1.638, "structure_is_from": "the Materials Project"}, {"formula": "KSbTe2", "space_group": "R-3m", "share_of_atoms": 0.333, "formation_energy_eV_per_atom": -0.611, "structure_is_by_analogy": true}], "energy_above_that_mixture_meV_per_atom": 2}, "notes_on_the_results": {"notes": ["Through its 6 Te, Er shares edges with 3 Er and 3 Sb. Through its 6 Te, Sb shares edges with 6 Er. That count leaves out K.", "No moments survive from a start with parallel spins.", "The band gap is indirect, from a point near k = (0.22, 0, −0.07) to the zone-boundary point k = (0, 1, 0). The least direct gap lies at a point near k = (0.02, 0.48, 0). Here k is in the reciprocal axes of the conventional cell.", "In VASP's r²SCAN, the gap with spin–orbit coupling is 2.02 eV, against 2.20 eV without it. Its band edges weren't searched for again with spin–orbit coupling, so its gap with that may be too wide."], "on_the_method": {"known_error": "On compounds with a large volume per atom in our tests, it missed measured formation enthalpies by 0.06 eV per atom and volumes by 1.7% on average. Its competing phases and elements may have used any of our builds. Put on one zero, their energies agreed within 0.13 meV per atom in nine of ten, but about one magnetic run in fifty ended in another state."}}, "run_times": {"relaxation_and_ground_state": ["The learned potential PET-OMat, first guess at the structure, which DFT may not use (12 atoms): 9 s on 4 vCPUs (Intel Xeon).", "Our DFT code, r²SCAN+rVV10 single point (12 atoms, 3×3×3 k-mesh, spin-polarised): 38 s on 4 vCPUs (Intel Xeon).", "Our DFT code, r²SCAN+rVV10 single point (12 atoms, 100 k-points): 15 s on 16 vCPUs (Intel Xeon).", "Our DFT code, r²SCAN+rVV10 relaxation (12 atoms, 3×3×3 k-mesh, 5 steps): 16 s on 16 vCPUs (Intel Xeon).", "Our DFT code, r²SCAN+rVV10 single point with band energies, 2 runs (12 atoms, 3×3×3 k-mesh): 17 s (bands at 64 k-points) and 19 s (bands at 82 k-points) on 16 vCPUs (Intel Xeon).", "Our DFT code, r²SCAN+rVV10 single point with band energies, 2 runs (12 atoms, 3×3×3 k-mesh, bands at 15 k-points): 25 to 29 s each on 4 vCPUs (Intel Xeon)."]}}